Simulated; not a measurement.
{"property": "capture of carriers at a defect's level", "host": "monoclinic ZrO₂", "formula": "ZrO2", "space_group": "P2_1/c", "defect": "Se on a site of O", "symbol": "Se_O", "level": "(+3/+2)", "lies_on": "site 2 of O's 2 kinds (3 Zr at a mean 2.09 Å in the crystal)", "series": ["Capture at the levels of Se_O in monoclinic ZrO₂", "Capture at the (+3/+2) level of Se_O in monoclinic ZrO₂, alone and with a neighbouring defect", "Capture at the (+3/+2) level of defects on a site of O in monoclinic ZrO₂", "Capture at the (+3/+2) level of Se on an anion's site, in several hosts"], "method": "Every value is calculated by DFT, and not measured, in our plane-wave PAW DFT code. Each is under its method's name: the screened hybrid HSE06; DD-r²SCAN, which is r²SCAN with a share of 1/ε∞ = 0.206 of unscreened exact exchange; the middle-range hybrid HISS; or plain r²SCAN, whose gap is too narrow. The cell has 144 sites, on r²SCAN's lattice, with one mean-value k-point and smooth cutoffs centred on 510 eV (HSE06 and HISS) and 540 eV (DD-r²SCAN and r²SCAN). Each charge's start came from a search of many sites, shapes and spins in r²SCAN and HSE06. HSE06 relaxed those starts. To find two states that a downhill path joins, one charge's structure is then given the other charge and relaxed. Each method relaxed both states at those spins, and followed each along the line through the minima, with closed shells kept unpolarised. Lower electronic states were searched for at both minima's structures, and not at the other points. The points take a looser SCF tolerance than the default, which moved a test's energy by under 0.2 meV. Where the carrier leaves its orbital on the defect, the difference of the two curves is extended as a straight line. Levels have Kumagai and Oba's correction (Phys. Rev. B 89, 195205), and count from that method's own band edges. The ions beyond the cell are added, as a second vibration that a point charge displaces, to the relaxation energies, Huang–Rhys factors, light, barriers and cross-sections. Cross-sections follow Alkauskas, Yan and Van de Walle (Phys. Rev. B 90, 075202), on each method's anharmonic curves. All take HSE06's electron–phonon coupling with the bands within 26 meV of the edge, uncorrected for the cell's charge, and a point charge's Sommerfeld factor at HSE06's harmonic mean mass. That analysis is by our own code. There is no spin–orbit coupling, dispersion term, vibrational entropy or narrowing of the gap by vibrations.", "lab_check": {"result": "This kind missed most of the marks that were set before it was compared with measurements. Only its levels passed. The figures are HSE06's, mostly for Si, Ge and GaN, and no gate oxide or silicon nitride was checked.", "levels": "Passed in HSE06 and DD-r²SCAN, and missed in the other two. 55 of 57 were found, and missed by 0.13 eV on average (10% of the gap), and by up to 0.67. DD-r²SCAN's missed by 0.13, HISS's by 0.18 and r²SCAN's by 0.28. Differences within a host missed by 0.14 eV, which is 90% of their mean size, though those over 0.2 eV had the right sign in 93% of pairs. The only three in oxides (Ga₂O₃ and ZnO) were all about 0.4 eV too shallow (34 to 71% of their depth). HSE06's gaps of GaN and AlN are 8% too narrow, and the other hybrids' 5 to 16% too wide. Oxides' gaps may be further off.", "relaxation_energies": "Missed. 20 were too large by 0.17 eV on average (53% of the measured mean), as an offset and not a factor, and the other hybrids' were larger still. In GaN about 0.07 eV of that comes from how the measured ones are defined. Changes within a host were good to 28%, and those over 0.1 eV had the right sign in 96% of pairs. Ten phonon energies were 37% too low, largely as they leave out the ions beyond the cell.", "light": "Missed. All 16 energies were too low, by 0.45 eV on average (17%; DD-r²SCAN's missed by 12% and HISS's by 11%) and by up to 1.3 in ZnO, though changes over 0.2 eV within a host all had the right sign. Ten widths in GaN were within 11% on average, but their order was unreliable.", "cross_sections": "Missed badly. 30 of 44 got a value. The 16 that release under three times their relaxation energy were off by a median factor of 10, and by up to 10⁵. The other 14 were off by a median factor of about 6,000, and by up to 10¹⁰ or more, nearly all too low, as were all 7 at attractive centres.", "barriers": "Missed. The cross-sections' own had a value for only 11, which missed by 0.02 eV on average, or as much as their size. Of the 16 classical barriers on the curves, 8 were under 0.1 eV, and the rest were 0.12 to 2.3 eV. So a high barrier or a small cross-section here doesn't show that the real capture is slow."}, "known_error": "A random sample, of 69 levels of 25 defects, was repeated in HSE06 in a cell about twice as large, at one k-point. In gaps over 2 eV the levels moved by 0.3% of the gap on average, the relaxation energies by 1.5% of their mean and the barriers by 5% of theirs. In narrower gaps those were 1.3%, 7% and 27%, the last mostly in a few cases. Cross-sections typically moved under twofold, but at worst by over 10⁵ (in Ge). By the later, fuller set of those repeats, about one in nine distances between the minima, and one in seven Huang–Rhys factors, moved by 10% or more. Searching 26 crossings in all coordinates changed their barriers by about 20% of their mean, and lowered 5 by over 0.1 eV. In a small cell, VASP's HSE06 repeated 172 sums of the two relaxation energies to 0.3% of their mean in the wider gaps, and to 0.5% in the narrower. In one more it ended in another electronic state, and was 55% higher. A barrier that rests on an extended curve is rough. Searching 47 defects again, with three times the random moves, found a state that was over 0.1 eV lower at 5 of their 154 stable charges (3%), all in oxides.", "definitions": "Q is the mass-weighted distance along the straight line from the higher charge's minimum (x = 0) to the lower's (x = 1). A charge's relaxation energy is its energy at the other's structure above its own minimum. Its phonon energy is from the cell's curvature along Q about that minimum, and its Huang–Rhys factor counts the phonons in its relaxation. A barrier on the curves is the least classical energy at which the two states meet, with the carrier at its band's edge. Tunnelling or a crossing off the line can make a real activation energy far lower, and a repulsive centre's field adds to it. Marcus's is (released − λ)²/4λ, for the mean relaxation energy λ, where the two are within twofold. A capture is inverted if it releases more than the final charge's relaxation energy. Light's energies are vertical ones, between the level and that band's edge. They're given where they lie in the gap and both charges keep the carrier on the defect, and don't show that it glows. A width is at half height, for a Gaussian. It takes one vibration along the line for all those in the cell, and so is narrower than they would give wherever soft and stiff ones both take part. A cross-section is for direct capture by many phonons alone, into one final structure, and is the coefficient over √(3kT/m), with the density-of-states mass. It leaves out capture through excited or hydrogen-like states, other vibrations, Auger capture and light, so a real one can be far larger. The carrier is taken to be in its band, though many oxides trap holes by themselves. A host's atom between the sites, with an empty site beside it, has sometimes just swung aside by about 1 Å, with its bonds whole. A small v is a vacancy.", "notes_with_values_in_HSE06_unless_they_name_another_method": ["In this host HSE06 traps a hole with no defect, about 0.18 eV from its band's edge. So a defect binds one only by as much as its level is deeper than that."], "band_gap_eV": {"HSE06": 5.29, "DD-r²SCAN": 6.01, "HISS": 6.14, "r²SCAN": 4.15}, "level_above_valence_band_eV": {"HSE06": 1.38, "DD-r²SCAN": 1.71, "HISS": 1.8, "r²SCAN": 0.71}, "distance_between_the_minima_u½Å": {"HSE06": 2.42, "DD-r²SCAN": 2.47, "HISS": 2.54, "r²SCAN": 2.11}, "longest_move_of_an_atom_Å": {"HSE06": 0.24, "DD-r²SCAN": 0.26, "HISS": 0.26, "r²SCAN": 0.21}, "part_of_each_relaxation_energy_from_ions_beyond_the_cell_eV": 0.27, "states": [{"charge": 3, "net_spin_μB": 1, "structure_in_HSE06": "One Se lies between the sites, with 2 O at 1.89 to 2.05 Å and 4 Zr at 2.58 to 3.03 Å. A 3-fold site of O is empty, 1.57 Å from the Se.", "relaxation_energy_eV": {"HSE06": 0.95, "DD-r²SCAN": 0.98, "HISS": 1.05, "r²SCAN": 0.82}, "phonon_energy_meV": {"HSE06": 33, "DD-r²SCAN": 33, "HISS": 33, "r²SCAN": 34}, "Huang_Rhys_factor": {"HSE06": 24.0, "DD-r²SCAN": 25.0, "HISS": 26.0, "r²SCAN": 19.0}}, {"charge": 2, "net_spin_μB": 0, "structure_in_HSE06": "One Se lies between the sites, with 2 O at 1.88 to 2.31 Å and 4 Zr at 2.52 to 2.98 Å. A 3-fold site of O is empty, 1.45 Å from the Se.", "relaxation_energy_eV": {"HSE06": 1.03, "DD-r²SCAN": 1.07, "HISS": 1.14, "r²SCAN": 0.92}, "phonon_energy_meV": {"HSE06": 32, "DD-r²SCAN": 33, "HISS": 33, "r²SCAN": 35}, "Huang_Rhys_factor": {"HSE06": 27.0, "DD-r²SCAN": 28.0, "HISS": 29.0, "r²SCAN": 22.0}}], "electron_capture": {"reaction": "Se_O(+3) + e⁻ → Se_O(+2)", "centre": "attractive", "energy_released_eV": {"HSE06": 3.91, "DD-r²SCAN": 4.3, "HISS": 4.33, "r²SCAN": 3.44}, "barrier_on_the_curves_eV": {"DD-r²SCAN": "over 2.5", "HISS": "over 2.5"}, "Marcus's_barrier_eV": {"HSE06": 2.16, "DD-r²SCAN": "over 2.5", "HISS": 2.4, "r²SCAN": 1.89}, "emitted_light_eV": {"HSE06": 2.88, "DD-r²SCAN": 3.23, "HISS": 3.19, "r²SCAN": 2.52}, "its_width_at_0_K_eV": {"HSE06": 0.53, "DD-r²SCAN": 0.53, "HISS": 0.55, "r²SCAN": 0.51}, "absorbed_light_that_frees_the_carrier_eV": {"HSE06": 4.86, "DD-r²SCAN": 5.28, "HISS": 5.38}, "doubts_on_the_cross_section": "In HSE06 the capture releases over three times its relaxation energy, where one vibration gives far too little, and other routes usually take over. An attractive centre often captures much faster through its hydrogen-like states.", "direct_multiphonon_cross_section_at_300_K_cm²": {"HSE06": "under 1e-24", "DD-r²SCAN": "under 1e-24", "HISS": "under 1e-24", "r²SCAN": "under 1e-24"}, "in_HSE06": {"coupling_eV_per_u½Å": 0.024, "coupling_taken_at": "Se_O(+2)", "Sommerfeld_factor_at_300_K": 29.0}}, "hole_capture": {"reaction": "Se_O(+2) + h⁺ → Se_O(+3)", "centre": "repulsive", "energy_released_eV": {"HSE06": 1.38, "DD-r²SCAN": 1.71, "HISS": 1.8, "r²SCAN": 0.71}, "barrier_on_the_curves_eV": {"HSE06": 0.06, "r²SCAN": 0.0}, "Marcus's_barrier_eV": {"HSE06": 0.04, "DD-r²SCAN": 0.11, "HISS": 0.11, "r²SCAN": 0.01}, "emitted_light_eV": {"HSE06": 0.43, "DD-r²SCAN": 0.73, "HISS": 0.75}, "its_width_at_0_K_eV": {"DD-r²SCAN": 0.49, "HISS": 0.5}, "absorbed_light_that_frees_the_carrier_eV": {"HSE06": 2.41, "DD-r²SCAN": 2.78, "HISS": 2.94, "r²SCAN": 1.64}, "doubts_on_the_cross_section": "With the coupling at Se_O(+2) instead, HSE06 gives 1.9e-22 cm². A point charge overstates the repulsion of so heavy or weakly screened a carrier.", "direct_multiphonon_cross_section_at_300_K_cm²": {"HSE06": 2.8e-20, "DD-r²SCAN": 2.8e-21, "HISS": 2.7e-21, "r²SCAN": 7.1e-20}, "its_range_among_the_hybrids_in_decades": 1.0, "in_HSE06": {"coupling_eV_per_u½Å": 0.012, "coupling_taken_at": "Se_O(+3)", "Sommerfeld_factor_at_300_K": 2.9e-05, "coefficient_at_300_K_cm³_per_s": 1.8e-13, "cross_section_cm²": {"150 K": 8.5e-22, "450 K": 1.5e-19}, "its_activation_energy_near_300_K_eV": 0.12}}, "agreement_between_methods": {"the_level_lies": {"in the gap's lower half": "HSE06, DD-r²SCAN, HISS and r²SCAN"}, "the_lower_barrier_on_the_curves_is": {"the hole's": "HSE06, DD-r²SCAN, HISS and r²SCAN"}, "the_electron's_capture_is": {"inverted": "HSE06, DD-r²SCAN, HISS and r²SCAN"}, "the_hole's_capture_is": {"inverted": "HSE06, DD-r²SCAN and HISS", "not inverted": "r²SCAN"}, "range_of_λ_among_the_hybrids_as_percent_of_its_mean": 10}, "atoms_in_HSE06": {"orbital_that_takes_the_carrier": "By Löwdin's projections at x = 0.5 and one k-point, which can make like atoms differ, it has 46% on Se1 (mostly p), 10% on O5 (mostly p), 9% on O2 (mostly p), 7% on O1 (mostly p) and 6% on Zr1 (mostly d), and 2% on the half of the atoms that is furthest from the defect.", "bonds_and_near_distances_that_change_most_Å_from_+3_to_+2": ["O2–Se1 2.045 → 2.308", "Zr1–Se1 2.983 → 2.828", "Zr6–O2 2.351 → 2.225", "Zr5–Se1 3.186 → 3.254", "Zr7–O9 2.308 → 2.241", "Zr4–O10 2.175 → 2.240"], "columns": "atom | place at x = 0, in Å from the defect's middle | move to x = 1, in Å | moments at x = 0 and 1, in μB | Bader charges likewise", "nearest_atoms": ["Se1 | 0.31 -0.68 -0.25 | -0.01 0.11 0.08 | 0.43 0.00 | 0.40 -0.04", "O1 | 0.13 -1.90 1.18 | 0.06 0.07 0.04 | 0.08 0.00 | -1.23 -1.23", "O2 | 0.14 -0.14 -2.21 | 0.04 0.13 -0.19 | 0.11 0.00 | -1.25 -1.30", "Zr1 | 1.61 1.88 0.56 | -0.03 -0.04 0.00 | 0.06 0.00 | 2.66 2.64", "Zr2 | -1.19 1.49 -1.75 | 0.01 -0.03 -0.02 | 0.02 0.00 | 2.70 2.69", "Zr3 | -1.88 -0.93 1.11 | 0.01 -0.01 -0.02 | 0.02 0.00 | 2.62 2.60", "O3 | -2.55 0.27 -0.60 | -0.02 -0.01 -0.02 | 0.00 0.00 | -1.40 -1.40", "O4 | 0.60 2.36 -1.24 | -0.01 0.04 0.00 | 0.01 0.00 | -1.35 -1.35", "O5 | 0.69 -2.85 -1.42 | 0.06 -0.10 -0.06 | 0.13 0.00 | -1.29 -1.33", "O6 | -0.73 -0.05 2.64 | -0.02 -0.03 0.06 | 0.01 0.00 | -1.35 -1.35", "Zr4 | 2.02 -1.29 -2.16 | -0.10 0.01 0.02 | 0.01 0.00 | 2.69 2.69", "O7 | 2.71 0.29 -0.75 | 0.02 -0.02 0.00 | 0.01 0.00 | -1.37 -1.37", "O8 | 0.21 3.15 1.29 | -0.01 -0.01 0.01 | 0.00 0.00 | -1.34 -1.34", "O9 | 2.09 0.30 1.88 | 0.05 0.00 0.05 | 0.02 0.00 | -1.39 -1.39", "Zr5 | 1.47 -3.55 0.48 | 0.00 0.02 -0.01 | 0.01 0.00 | 2.74 2.74", "Zr6 | -0.65 -0.89 -4.29 | 0.01 0.05 0.00 | 0.00 0.00 | 2.74 2.74", "O10 | 2.98 0.25 -3.35 | 0.00 0.01 0.00 | 0.00 0.00 | -1.38 -1.38", "Zr7 | 3.25 1.33 3.59 | 0.00 -0.01 0.00 | 0.00 0.00 | 2.74 2.74"]}, "curves_in_HSE06": {"columns": "x | Q in u½Å | the cell's energy in eV above its own minimum, of Se_O(+3) | of Se_O(+2). Brackets mark a point that the curve leaves out, as one charge's electrons are changing their state there or before it, and a dash one that wasn't obtained.", "points": ["-1.64 | -3.95 | 2.646 | 5.842", "-1.25 | -3.03 | 1.434 | 4.141", "-0.86 | -2.07 | 0.625 | 2.745", "-0.44 | -1.07 | 0.155 | 1.615", "0.00 | 0.00 | 0.000 | 0.763", "0.25 | 0.60 | 0.046 | 0.425", "0.50 | 1.21 | 0.178 | 0.187", "0.75 | 1.81 | 0.389 | 0.046", "1.00 | 2.42 | 0.675 | 0.000", "1.43 | 3.46 | 1.330 | 0.137", "1.91 | 4.61 | (2.232) | 0.596", "2.40 | 5.79 | – | 1.399", "2.91 | 7.03 | – | 2.602"]}, "host_crystal": {"primitive_cell_Å": ["5.1534 0.0000 -0.0098", "0.0000 5.2249 0.0000", "-0.8617 0.0000 5.2606"], "supercell_matrix": [[-1, -2, -1], [1, -2, 1], [-2, 1, 1]], "nearest_image_Å": 12.5, "means_over_directions_in_r²SCAN": {"optical_permittivity": 4.86, "static_permittivity": 20.1, "mean_longitudinal_optical_phonon_meV": 87}, "masses_of_one_band_and_valley_in_HSE06": {"electron": {"density_of_states": 3.1, "harmonic_mean": 1.4}, "hole": {"density_of_states": 3.3, "harmonic_mean": 2.6}}}, "notes_on_the_results": {"notes_with_values_in_HSE06_unless_they_name_another_method": ["In Se_O(+3), Se has left its site.", "Se_O(+3) is never the lowest charge (a negative U), by at least 0.57 eV: +4 and +2 are equal at 1.95 eV from the valence band's edge, though their lowest states and its own aren't all on one kind of site.", "In Se_O(+2), Se has left its site."]}, "run_times": ["HSE06 relaxation and search for lower electronic states in our DFT code, 3 runs (144 atoms): 26 to 28 s each on one H100.", "HSE06 in our DFT code: both charges' relaxations, the points of both curves, and the searches for lower electronic states (144 atoms): 173 s on one H100.", "HSE06 relaxation of the perfect supercell, and band edges in the primitive cell, in our DFT code (144 atoms): 16 s on one H200.", "HSE06 electron–phonon couplings with the band edges in our DFT code (144 atoms): 134 s on one H100.", "DD-r²SCAN in our DFT code: both charges' relaxations, the points of both curves, and the searches for lower electronic states (144 atoms): 274 s on one H100.", "DD-r²SCAN relaxation of the perfect supercell, and band edges in the primitive cell, in our DFT code (144 atoms): 24 s on one H200.", "HISS in our DFT code: both charges' relaxations, the points of both curves, and the searches for lower electronic states (144 atoms): 232 s on one H100.", "HISS relaxation of the perfect supercell, and band edges in the primitive cell, in our DFT code (144 atoms): 33 s on one H200.", "r²SCAN in our DFT code: both charges' relaxations, the points of both curves, and the searches for lower electronic states (144 atoms): 780 s on 32 vCPUs (AMD EPYC 9755).", "r²SCAN relaxation of the perfect supercell, and band edges in the primitive cell, in our DFT code (144 atoms): 12 s on 32 vCPUs (AMD EPYC)."]}